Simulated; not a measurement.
{"material": "amorphous SiO₂/largely crystalline HfO₂ with an oxide layer of 75% Al and 25% Ti", "family": "dipole layers between amorphous silica and largely crystalline hafnia", "design": {"dopant": "Al", "codopant": "Ti", "share": 25}, "added_cations_1e14_per_cm2": {"Al": 5.44, "Ti": 1.81}, "method": "Learned potentials made this structure. NEP89 quenched the two films, and PET-MAD relaxed them, and then, with every mass set to 25 u, melted the middle of the stack at 5000 K, held it at 3200 K for 4.5 ps, cooled it to 1400 K in 9 ps and then to 100 K, and relaxed it. r²SCAN at 500 eV (PAW, Γ point, dipole correction) then relaxed it for up to 12 steps, towards 0.12 eV/Å. Atoms tagged 0 stayed where the potentials put them, and those tagged 2 moved as one body. The undoped stacks' and crystalline oxides' values were calculated beforehand in the DFT code, with the same PAW files. A threshold shift is the vacuum step of a blank, which is the same stack with a layer of HfO₂, less this stack's.", "check_against_measurements": "This method missed its check: for six elements, differences between mean shifts were 0.32 V off, where 0.25 was allowed and predicting no change gives 0.44. That supports a large change's direction, and not its size. The other quantities are unchecked. Measured with Al alone, in other stacks: +40 mV for each 10¹⁴/cm² (Suarez-Segovia et al., IEEE Electron Device Letters), and +0.12 V for 0.56 nm of its oxide (Zheng et al., IEEE Transactions on Electron Devices, 2022). Measured with Ti alone, in other stacks: about +0.25 V for 1 nm of its oxide (Maeng et al., Applied Physics Letters 96, 082905, 2010).", "limits": "There is no silicon channel, gate metal or fixed charge, and the layer was put at the interface by hand. The potentials have no explicit long-range electrostatics. PET-MAD's energies favour large dipoles more than r²SCAN's do, so it probably exaggerates differences between layers. The slab's free faces can set its gap. The melt's height is fixed by an assumed volume for each oxide, which the added thickness mostly repeats.", "note": "This is one small glass. Its step scatters from glass to glass by 0.6 to 1.2 V, depending on the layer, so only the mean of many is a prediction. A state's shares are as the DFT code divides it among the atoms, and another division would give other shares.", "zero_of_the_shifts": "The blank only adds HfO₂ to HfO₂, which should shift nothing, yet its vacuum step lies 0.26 ± 0.05 V from that of the stack with no layer, for an unknown cause. So the zero of these shifts is unsure by about that much, and those from the blank were mostly more negative than the measured ones.", "threshold_shift_of_all_cells_V": {"mean": 0.167, "standard_error": 0.069, "cells": 128, "mean_from_the_stack_with_no_layer": 0.431}, "r2SCAN": {"vacuum_step_hafnia_less_silica_eV": -1.769, "slab_gap_eV": 2.959, "highest_filled_state_shares": {"Si": 0.0, "O": 0.95, "Hf": 0.01, "Ti": 0.01, "Al": 0.03}, "lowest_empty_state_shares": {"Si": 0.0, "O": 0.2, "Hf": 0.03, "Ti": 0.76, "Al": 0.01}, "threshold_shift_V": 0.242, "largest_force_left_eV_per_angstrom": 0.122, "dopants": {"Al": {"effective_coordination_number": 4.04, "oxygen_bond_angstrom": 1.785, "share_of_its_oxygens_on_Si": 0.16, "share_of_its_oxygens_on_Hf": 0.63}, "Ti": {"effective_coordination_number": 4.55, "oxygen_bond_angstrom": 1.897, "share_of_its_oxygens_on_Si": 0.0, "share_of_its_oxygens_on_Hf": 0.78}}, "Si_O_Si_bridges": 47, "oxygens_on_one_Si": 3, "O_O_bonds": 0}, "structure_from_the_learned_potentials": {"cell_angstrom": [10.5, 10.5, 29.0], "elements": "Si O O O O O O O O O Si O Si O O Si Si Si O O O O Si O O O O O Si O O Si O O O Si Si O O O O O O O O Si O Si O O Si Si Si O Si Si Si Si O O Si O O Si O O O Si O O Si O O O Hf Hf Hf O O Hf Hf O O O O Hf O O O Hf O O Hf O O O Hf O O Hf Hf Hf O Hf O O O O Hf O Hf O O O Hf Hf O O O O Hf O Hf O Hf O O O O Hf O O O O O O O Hf O O O O Hf Hf Ti O Al Al O Al O Al O O O O Al Al O O O Ti O O O", "tags": "101111111000101100001001001001001111110001001000101111111000110011000111211211111111222211121212121221211221222221112122212122121222112111211222111111111111111111111", "positions_angstrom": [[6.697, 4.253, 11.853], [1.604, 3.578, 8.799], [8.981, 1.737, 9.645], [10.152, 3.699, 10.752], [7.639, 5.507, 12.182], [8.12, 9.857, 10.188], [6.928, 10.457, 12.67], [5.837, 4.603, 10.489], [5.574, 9.401, 10.684], [5.848, 6.997, 9.162], [1.526, 3.075, 7.266], [8.261, 9.441, 5.534], [9.135, 2.469, 11.063], [1.726, 1.472, 7.2], [9.826, 6.807, 12.094], [0.538, 7.862, 11.975], [8.939, 3.014, 6.181], [4.393, 4.19, 7.208], [9.164, 0.213, 7.658], [5.529, 4.785, 6.149], [3.934, 0.966, 10.623], [5.599, 0.946, 6.363], [9.341, 0.075, 6.04], [0.078, 9.368, 12.466], [7.541, 5.536, 7.719], [2.897, 3.779, 6.602], [1.964, 0.64, 12.514], [0.413, 10.182, 5.778], [8.28, 0.438, 8.978], [2.01, 7.276, 12.4], [4.138, 5.215, 8.441], [7.196, 8.347, 6.167], [1.651, 5.324, 10.734], [7.484, 8.057, 11.931], [0.811, 0.154, 10.249], [0.512, 0.302, 11.852], [1.468, 9.286, 9.631], [3.946, 2.286, 12.892], [1.435, 9.415, 8.018], [3.192, 10.084, 6.13], [8.231, 4.339, 5.477], [9.874, 1.43, 12.095], [5.116, 2.912, 7.904], [6.744, 0.899, 8.693], [8.401, 6.684, 9.881], [7.1, 5.345, 6.159], [7.702, 2.66, 7.204], [7.386, 6.855, 8.663], [2.99, 9.109, 10.155], [7.171, 6.848, 5.479], [1.209, 3.839, 10.334], [4.954, 5.767, 9.739], [3.012, 1.636, 11.768], [7.699, 2.992, 11.611], [4.3, 10.028, 9.957], [8.343, 6.769, 11.499], [7.027, 9.515, 11.39], [1.708, 10.411, 6.762], [7.702, 8.119, 7.696], [9.097, 1.572, 5.389], [4.152, 3.777, 13.499], [3.216, 4.947, 12.848], [4.488, 10.1, 8.359], [6.295, 1.896, 7.501], [0.667, 8.072, 10.317], [7.144, 1.44, 15.078], [5.653, 8.899, 6.185], [4.717, 10.113, 6.75], [10.487, 3.394, 6.692], [2.106, 2.805, 11.159], [2.729, 5.998, 11.722], [4.0, 6.434, 10.838], [4.706, 5.977, 23.611], [1.249, 6.056, 20.052], [1.57, 7.71, 15.847], [6.144, 9.48, 22.084], [0.026, 2.521, 18.1], [2.563, 9.362, 15.828], [9.131, 4.489, 17.735], [7.768, 0.939, 19.412], [2.778, 7.85, 19.524], [1.271, 9.436, 19.937], [6.36, 2.589, 19.915], [6.822, 8.438, 17.724], [2.264, 5.979, 23.56], [0.894, 2.479, 22.079], [9.956, 9.479, 23.61], [5.03, 0.73, 21.793], [3.879, 4.053, 17.731], [2.223, 4.268, 16.3], [0.34, 7.624, 14.3], [10.278, 7.729, 21.796], [4.711, 6.078, 17.534], [5.031, 7.728, 21.797], [6.429, 9.284, 20.037], [10.28, 4.23, 21.795], [10.478, 9.379, 18.244], [2.264, 2.479, 23.552], [3.649, 3.691, 15.022], [8.81, 4.227, 23.188], [6.147, 2.479, 22.089], [7.726, 4.249, 19.37], [9.956, 5.978, 23.61], [7.738, 7.681, 19.445], [1.375, 7.712, 18.019], [5.03, 4.228, 21.796], [2.306, 0.726, 21.597], [8.549, 6.774, 15.742], [0.895, 5.98, 22.085], [2.264, 9.482, 23.557], [3.558, 4.226, 23.185], [7.515, 2.482, 23.567], [7.558, 4.224, 21.604], [3.805, 2.402, 19.669], [2.752, 4.222, 19.604], [10.474, 5.989, 18.537], [7.558, 0.734, 21.604], [1.304, 4.315, 18.254], [7.557, 7.728, 21.603], [4.705, 9.478, 23.608], [3.558, 0.727, 23.182], [8.962, 2.6, 19.649], [6.144, 5.978, 22.086], [0.842, 2.856, 16.3], [3.559, 7.727, 23.186], [7.514, 9.482, 23.557], [3.713, 5.993, 19.521], [2.308, 4.23, 21.598], [5.867, 6.472, 16.068], [8.809, 7.728, 23.187], [9.958, 2.477, 23.608], [10.278, 0.728, 21.792], [8.932, 5.834, 19.905], [0.94, 0.696, 18.093], [4.705, 2.476, 23.611], [3.807, 9.726, 19.565], [3.003, 6.228, 16.352], [2.491, 0.758, 19.447], [7.515, 5.98, 23.559], [7.743, 8.983, 14.982], [6.462, 5.981, 19.232], [2.307, 7.728, 21.602], [0.895, 9.479, 22.083], [8.81, 0.728, 23.187], [7.797, 2.551, 16.203], [8.603, 3.81, 15.217], [7.046, 7.72, 16.102], [6.719, 10.378, 14.4], [6.552, 3.317, 17.531], [5.4, 9.375, 18.592], [4.302, 7.995, 18.054], [3.81, 10.483, 16.035], [5.229, 10.069, 15.243], [1.236, 2.467, 19.923], [5.709, 4.081, 13.128], [8.795, 1.492, 17.442], [9.383, 8.237, 15.041], [9.277, 5.19, 15.985], [6.051, 0.615, 18.261], [8.914, 9.808, 19.42], [9.345, 7.625, 18.258], [5.086, 2.282, 18.27], [10.353, 9.03, 16.292], [0.469, 5.696, 16.285], [3.714, 1.097, 17.43]]}, "structure_after_r2SCAN": {"cell_angstrom": [10.5, 10.5, 29.0], "elements": "Si O O O O O O O O O Si O Si O O Si Si Si O O O O Si O O O O O Si O O Si O O O Si Si O O O O O O O O Si O Si O O Si Si Si O Si Si Si Si O O Si O O Si O O O Si O O Si O O O Hf Hf Hf O O Hf Hf O O O O Hf O O O Hf O O Hf O O O Hf O O Hf Hf Hf O Hf O O O O Hf O Hf O O O Hf Hf O O O O Hf O Hf O Hf O O O O Hf O O O O O O O Hf O O O O Hf Hf Ti O Al Al O Al O Al O O O O Al Al O O O Ti O O O", "tags": "101111111000101100001001001001001111110001001000101111111000110011000111211211111111222211121212121221211221222221112122212122121222112111211222111111111111111111111", "positions_angstrom": [[6.783, 4.323, 11.679], [1.604, 3.578, 8.799], [8.994, 1.728, 9.645], [10.17, 3.766, 10.675], [7.618, 5.612, 12.126], [8.152, 9.791, 10.098], [7.039, 10.756, 12.396], [6.044, 4.566, 10.245], [5.591, 9.391, 10.686], [5.848, 6.997, 9.162], [1.526, 3.075, 7.266], [8.261, 9.441, 5.534], [9.173, 2.537, 11.008], [1.726, 1.472, 7.2], [9.867, 6.884, 12.199], [0.642, 7.919, 12.155], [8.939, 3.014, 6.181], [4.393, 4.19, 7.208], [9.164, 0.213, 7.658], [5.529, 4.785, 6.149], [3.941, 0.948, 10.66], [5.599, 0.946, 6.363], [9.341, 0.075, 6.04], [-0.207, 9.511, 12.475], [7.541, 5.536, 7.719], [2.897, 3.779, 6.602], [1.919, 0.558, 12.489], [0.413, 10.182, 5.778], [8.28, 0.438, 8.978], [2.198, 7.291, 12.249], [4.138, 5.215, 8.441], [7.196, 8.347, 6.167], [1.738, 5.289, 10.73], [7.552, 8.183, 11.994], [0.784, 0.189, 10.23], [0.441, 0.363, 11.816], [1.462, 9.306, 9.646], [3.855, 2.23, 12.978], [1.435, 9.415, 8.018], [3.192, 10.084, 6.13], [8.231, 4.339, 5.477], [9.92, 1.574, 12.094], [5.116, 2.912, 7.904], [6.744, 0.899, 8.693], [8.408, 6.771, 9.902], [7.1, 5.345, 6.159], [7.702, 2.66, 7.204], [7.386, 6.855, 8.663], [2.994, 9.114, 10.144], [7.171, 6.848, 5.479], [1.239, 3.829, 10.326], [5.028, 5.713, 9.692], [2.978, 1.581, 11.786], [7.769, 3.065, 11.562], [4.315, 10.019, 9.957], [8.395, 6.882, 11.529], [7.071, 9.585, 11.326], [1.708, 10.411, 6.762], [7.702, 8.119, 7.696], [9.097, 1.572, 5.389], [4.236, 3.75, 13.414], [3.132, 4.914, 12.998], [4.488, 10.1, 8.359], [6.295, 1.896, 7.501], [0.671, 8.172, 10.47], [7.682, 2.148, 14.57], [5.653, 8.899, 6.185], [4.717, 10.113, 6.75], [10.487, 3.394, 6.692], [2.094, 2.767, 11.174], [2.809, 5.927, 11.73], [4.176, 6.201, 10.95], [5.334, 6.735, 23.15], [1.843, 6.807, 19.579], [2.171, 8.373, 15.408], [6.773, 10.238, 21.624], [0.562, 3.244, 17.645], [3.11, 10.057, 15.385], [9.69, 5.24, 17.279], [8.339, 1.657, 18.939], [3.367, 8.601, 19.066], [1.857, 10.17, 19.443], [6.951, 3.341, 19.459], [7.403, 9.134, 17.316], [2.892, 6.737, 23.099], [1.522, 3.238, 21.619], [10.585, 10.237, 23.15], [5.658, 1.488, 21.333], [4.473, 4.796, 17.345], [2.738, 4.936, 15.867], [0.855, 8.094, 13.89], [10.907, 8.488, 21.336], [5.276, 6.792, 17.107], [5.659, 8.486, 21.337], [7.051, 10.076, 19.567], [10.908, 4.988, 21.334], [11.07, 10.109, 17.7], [2.892, 3.238, 23.092], [4.146, 3.767, 15.004], [9.438, 4.986, 22.728], [6.776, 3.237, 21.629], [8.321, 4.999, 18.918], [10.585, 6.737, 23.15], [8.35, 8.432, 19.003], [1.976, 8.438, 17.518], [5.658, 4.986, 21.336], [2.934, 1.485, 21.137], [9.143, 7.522, 15.247], [1.523, 6.738, 21.624], [2.892, 10.241, 23.097], [4.186, 4.985, 22.725], [8.143, 3.24, 23.106], [8.186, 4.983, 21.143], [4.401, 3.143, 19.277], [3.346, 4.957, 19.15], [11.059, 6.721, 18.067], [8.186, 1.492, 21.144], [1.894, 5.026, 17.785], [8.185, 8.487, 21.142], [5.333, 10.236, 23.148], [4.186, 1.485, 22.722], [9.54, 3.335, 19.193], [6.772, 6.736, 21.626], [1.286, 3.616, 15.829], [4.187, 8.486, 22.726], [8.143, 10.24, 23.097], [4.29, 6.745, 19.078], [2.936, 4.989, 21.138], [6.51, 7.131, 15.705], [9.437, 8.486, 22.726], [10.586, 3.236, 23.148], [10.907, 1.486, 21.332], [9.545, 6.57, 19.447], [1.493, 1.438, 17.616], [5.334, 3.234, 23.151], [4.406, 10.449, 19.138], [3.601, 6.88, 15.84], [3.077, 1.495, 18.973], [8.143, 6.738, 23.099], [8.263, 9.741, 14.66], [7.049, 6.727, 18.906], [2.935, 8.487, 21.142], [1.523, 10.237, 21.622], [9.438, 1.487, 22.727], [8.307, 3.27, 15.726], [9.115, 4.544, 14.777], [7.662, 8.408, 15.704], [7.153, 11.035, 14.104], [7.104, 4.051, 17.08], [5.981, 10.108, 18.12], [4.874, 8.719, 17.596], [4.252, 11.283, 15.659], [5.752, 10.826, 15.09], [1.832, 3.21, 19.458], [5.679, 4.076, 12.822], [9.319, 2.239, 16.977], [9.907, 9.031, 14.436], [9.831, 5.927, 15.515], [6.606, 1.365, 17.808], [9.53, 10.57, 18.898], [9.946, 8.365, 17.801], [5.657, 3.034, 17.865], [10.933, 9.723, 15.734], [1.024, 6.421, 15.869], [4.185, 1.812, 17.11]]}, "run_times": ["melt and quench of 2 cells with the learned potential PET-MAD, 64 runs (165 atoms): 2,324 to 6,083 s each on 4 vCPUs (AMD EPYC, Intel Xeon).", "r²SCAN relaxation, 128 runs (165 atoms): 109 to 715 s each on 16 vCPUs (AMD EPYC, Intel Xeon).", "HSE06 single point, 4 runs (165 atoms): 461 to 932 s each on 16 vCPUs (AMD EPYC, Intel Xeon)."]}